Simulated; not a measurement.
{"formula": "K2CaP2O7", "space_group": "P2_1/c", "property": "refractive index and optical absorption", "method": {"name": "r²SCAN by independent particles, moved to HSE06's gap, without excitons, local fields, phonons or spin–orbit coupling", "program": "dft", "known_error": "In our tests on 54 crystals with direct gaps over 1.2 eV, it missed the refractive index measured below the gap by 3% on average, while Abbe numbers were about a quarter too high, and absorption near the edge was often only half the measured."}, "notes": ["The onsets share the error of HSE06's gap. In our tests on 19 crystals other than halides to which it gave over 6 eV, HSE06 missed the measured gap, mostly an edge of absorption, by 0.65 eV on average, and was usually too narrow.", "The remaining notes are on the crystal's structure and ground state.", "The gap in r²SCAN is typically 20 to 30% too narrow, by our tests."], "values": {"refractive_index_at_long_wavelengths": 1.57, "electronic_permittivity": 2.45, "refractive_index_at_589_nm": 1.58, "refractive_index_at_589_nm_by_polarisation": {"perpendicular to the ab plane": 1.56, "along b": 1.58, "along a": 1.58}, "birefringence_at_long_wavelengths": 0.02, "birefringence_at_589_nm": 0.021, "abbe_number": 78, "onset_of_direct_absorption_at_1_per_μm_eV": 7.9, "onset_above_band_gap_eV": 1.11, "onset_of_direct_absorption_at_10_per_μm_eV": 8.74, "direct_absorption_at_589_nm_per_μm": 0, "efficiency_of_an_ideal_solar_cell_0.5_μm_thick_by_direct_absorption_percent": 0.0}, "structure": {"cell": {"a": 9.807, "b": 5.681, "c": 14.211, "beta": 117.59}, "sites": [["K", "4e", 0.0092, 0.2358, 0.1353], ["K", "4e", 0.4656, 0.2308, 0.3208], ["Ca", "4e", 0.2685, 0.2379, 0.5194], ["P", "4e", 0.1714, 0.7445, 0.142], ["P", "4e", 0.322, 0.7196, 0.3744], ["O", "4e", -0.0008, 0.7379, 0.0691], ["O", "4e", 0.1806, 0.7051, 0.7583], ["O", "4e", 0.2503, 0.5454, 0.6222], ["O", "4e", 0.2506, 0.5109, 0.1483], ["O", "4e", 0.284, 0.0309, 0.8917], ["O", "4e", 0.3055, 0.6049, 0.9486], ["O", "4e", 0.4695, 0.7406, 0.3651]], "relaxed_in": "r²SCAN", "starting_structure": "a measured one from the Crystallography Open Database"}, "ground_state": {"method": "r²SCAN", "program": "dft", "energy_above_hull_meV_per_atom": 0, "magnetic_order": "none"}, "notes_on_the_results": {"notes": ["Every transition is moved up by 1.07 eV, which makes the least direct gap 6.79 eV, as in HSE06. That is also its band gap.", "The transition across r²SCAN's least direct gap, at Γ, is forbidden or nearly so: its Kane energy 2|p|²/m is under 0.01 eV. The first transition at that point whose mean Kane energy is 1 eV or more lies 1.35 eV higher.", "Direct absorption that is under 1 per μm, but can still matter in a thick piece, begins at the least direct gap of 6.79 eV.", "Some polarisation reaches 1 per μm at 7.69 eV, and at 8.11 eV all of them do, a spread of 0.42 eV. The first polarisation lies along b and the last nearly perpendicular to the ab plane, 90° apart.", "Up to 14 eV, the mean ε₂, smoothed by 0.1 eV, has a peak of 3.1 at 10.9 eV."]}, "run_times": {"this_property": ["HSE06 single point with band energies (48 atoms, 8 k-points, bands at 4 k-points): 46 s on 16 vCPUs (AMD EPYC).", "r²SCAN single point with independent-particle optics (48 atoms, 30 k-points, 338 bands, k·p interpolation between the k-points): 61 s on 16 vCPUs (AMD EPYC).", "r²SCAN single point with independent-particle optics (48 atoms, 30 k-points, 1 k-point for the optics, 120 empty bands): 35 s on 16 vCPUs (AMD EPYC).", "Together these used 38 vCPU-minutes."]}}